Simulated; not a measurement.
{"material": "Au(111) on SiO₂(0001) (quartz structure)", "family": "metal films on oxides and halides", "design": {"metal": "Au(111)", "substrate": "SiO2(0001)"}, "interface": "Au(111) on SiO₂(0001) (quartz structure)", "metal_structure": "fcc", "model": "A clean film on a clean face, at 0 K. It is strained to a common cell with at least six of its atoms to a layer, and never to a smaller one or a multiple of that, even where the two lattices match, so it usually meets the face at many different sites. The work of adhesion is the work to part them, or twice the metal's surface energy if that is less. The contact angle follows from it by the Young–Dupré equation.", "method": "r²SCAN+rVV10 with PAW, in the DFT code. The learned potential PET-MAD searched for the face's reconstruction and the film's placing, and DFT relaxed the lowest that it found, with the ceramic's lower half held and the film's outer layers rigid. There is no dipole correction. Each material's crystal, the ceramic's surface energy and the metal's were calculated once beforehand, and aren't among this design's timed runs. The crystals are from the DFT code, and a surface energy whose method isn't given above is from the DFT code.", "check_against_measurements": {"summary": "The work of adhesion was compared with published wetting, mostly read at second hand (Harding 1970, Ogino 1973, Li 1992, Gladkikh 2015, and others). Nearly all is of liquid drops, whose works were divided by 0.78, the median ratio of the liquids' measured tensions to the calculated surface energies. On 46 pairs, changes were 0.73 J/m² off, against 0.84 for predicting none, but changes of substrate alone were no better than predicting none, and Fe, Co and Ni on silica came out about 1 J/m² too low. So the least change is supported only for a change of metal. A single contact angle, fitted to all pairs, does better, at 0.60. Pairs that reacted in the laboratory were left out, though some are allowed here, such as Ti on MgO. The angle was not scored, and the height and the barrier are unchecked. Three pairs that were found later, on Y₂O₃ and BaTiO₃, were missed by 0.4 to 0.6 J/m², and leave those figures nearly as they are. Only 16 of the listed crystals were compared, so the rest are unchecked, as are films of Sb, Bi and compounds.", "properties": {"work of adhesion": {"bar": "missed, with an error in a change of 0.73 J/m² where at most 0.45 was allowed, and 73% of signs right where 80% were needed", "least_change_taken_as_resolved": "0.8 J/m²"}}, "failed": {"a work of adhesion's change between two substrates": "an error in a change of 0.68 J/m², against a bar of 0.45 and 0.60 for predicting no change"}}, "work_of_adhesion_J_per_m2": 0.35, "work_to_part_J_per_m2": 0.35, "work_to_part_before_sides_relax_J_per_m2": 0.35, "work_to_part_by_PET_MAD_J_per_m2": 0.04, "given_back_as_sides_relax_J_per_m2": {"film": 0.0, "ceramic": 0.0}, "contact_angle_degrees": 135, "metal_surface_energy_J_per_m2": 1.22, "ceramic_surface_energy_mean_of_both_faces_J_per_m2": 0.79, "first_layer_above_highest_ceramic_atom_angstrom": 3.1, "first_layer_to_nearest_ceramic_atom": {"Au–O": {"least_angstrom": 3.11, "mean_angstrom": 3.31, "film_atoms": 17, "film_atoms_near_the_least": 15, "near_means_within_angstrom": 0.35}, "Au–Si": {"least_angstrom": 3.86, "mean_angstrom": 3.99, "film_atoms": 17, "film_atoms_near_the_least": 17, "near_means_within_angstrom": 0.35}}, "in_the_top_angstrom_of_a_cell_of_the_bare_face": "3 O and 2 Si", "area_angstrom2": 123.4, "film_principal_strains": [0.0572, -0.057], "angle_as_laid_between_film_shortest_in_plane_bond_and_face_shortest_repeat_degrees": 24.5, "k_mesh": [5, 1, 1], "electron_barrier_with_HSE06_edges_eV": 3.09, "ceramic_HSE06_gap_on_its_mesh_eV": 7.91, "barrier_range_over_the_middle_atoms_eV": 0.12, "barrier_definition": "The bulk's HSE06 conduction edge, lined up on the electrostatic potential at the slab's middle atoms, less the slab's r²SCAN+rVV10 Fermi level. The range is the span of those atoms' line-ups. That span is between single sites of a thin, relaxed slab, and isn't the mean's error. In 173 test designs the innermost atoms alone moved the mean by at most about 0.25 eV.", "structure_relaxed_by_PET_MAD": {"cell_angstrom": [[-2.436, 4.22, 0.0], [-21.928, -12.66, 0.0], [0.0, 0.0, 35.177]], "elements": ["O", "O", "O", "O", "O", "O", "Si", "Si", "Si", "Si", "Si", "Si", "O", "O", "O", "O", "O", "O", "O", "O", "O", "O", "O", "O", "Si", "Si", "Si", "Si", "Si", "Si", "O", "O", "O", "O", "O", "O", "O", "O", "O", "O", "O", "O", "Si", "Si", "Si", "Si", "Si", "Si", "O", "O", "O", "O", "O", "O", "O", "O", "O", "O", "O", "O", "Si", "Si", "Si", "Si", "Si", "Si", "O", "O", "O", "O", "O", "O", "O", "O", "O", "O", "O", "O", "Si", "Si", "Si", "Si", "Si", "Si", "O", "O", "O", "O", "O", "O", "O", "O", "O", "O", "O", "O", "Si", "Si", "Si", "Si", "Si", "Si", "O", "O", "O", "O", "O", "O", "O", "O", "O", "O", "O", "O", "Si", "Si", "Si", "Si", "Si", "Si", "O", "O", "O", "O", "O", "O", "O", "O", "O", "O", "O", "O", "Si", "Si", "Si", "Si", "Si", "Si", "O", "O", "O", "O", "O", "O", "O", "O", "O", "O", "O", "O", "Si", "Si", "Si", "Si", "Si", "Si", "O", "O", "O", "O", "O", "O", "Au", "Au", "Au", "Au", "Au", "Au", "Au", "Au", "Au", "Au", "Au", "Au", "Au", "Au", "Au", "Au", "Au", "Au", "Au", "Au", "Au", "Au", "Au", "Au", "Au", "Au", "Au", "Au", "Au", "Au", "Au", "Au", "Au", "Au", "Au", "Au", "Au", "Au", "Au", "Au", "Au", "Au", "Au", "Au", "Au", "Au", "Au", "Au", "Au", "Au", "Au", "Au", "Au", "Au", "Au", "Au", "Au", "Au", "Au", "Au", "Au", "Au", "Au", "Au", "Au", "Au", "Au", "Au"], "positions_angstrom": [[-17.644, -6.153, 5.584], [-20.081, -10.373, 5.584], [-10.335, -1.933, 5.584], [-12.771, -6.153, 5.584], [-3.026, 2.287, 5.584], [-5.462, -1.933, 5.584], [-15.798, -8.987, 6.124], [-20.67, -8.987, 6.124], [-8.488, -4.767, 6.124], [-13.361, -4.767, 6.124], [-1.179, -0.547, 6.124], [-6.052, -0.547, 6.124], [-19.707, -7.763, 5.731], [-22.144, -11.983, 5.731], [-12.398, -3.543, 5.731], [-14.834, -7.763, 5.731], [-5.089, 0.677, 5.731], [-7.525, -3.543, 5.731], [-17.26, -8.72, 5.5], [-22.133, -8.72, 5.5], [-9.951, -4.5, 5.5], [-14.824, -4.5, 5.5], [-2.642, -0.28, 5.5], [-7.515, -0.28, 5.5], [-18.173, -7.563, 6.151], [-20.609, -11.783, 6.151], [-10.864, -3.343, 6.151], [-13.3, -7.563, 6.151], [-3.554, 0.877, 6.151], [-5.991, -3.343, 6.151], [-15.942, -9.103, 7.738], [-20.815, -9.103, 7.738], [-8.633, -4.883, 7.738], [-13.506, -4.883, 7.738], [-1.324, -0.663, 7.738], [-6.196, -0.663, 7.738], [-18.041, -7.615, 7.778], [-22.914, -7.615, 7.778], [-10.732, -3.395, 7.778], [-15.604, -3.395, 7.778], [-3.422, 0.825, 7.778], [-8.295, 0.825, 7.778], [-17.121, -8.571, 8.711], [-21.994, -8.571, 8.711], [-9.812, -4.351, 8.711], [-14.684, -4.351, 8.711], [-2.503, -0.132, 8.711], [-7.375, -0.132, 8.711], [-18.084, -9.734, 9.27], [-22.957, -9.734, 9.27], [-10.775, -5.514, 9.27], [-15.648, -5.514, 9.27], [-3.466, -1.294, 9.27], [-8.338, -1.294, 9.27], [-16.415, -7.883, 9.984], [-21.288, -7.883, 9.984], [-9.106, -3.663, 9.984], [-13.979, -3.663, 9.984], [-1.797, 0.557, 9.984], [-6.67, 0.557, 9.984], [-15.756, -6.518, 10.525], [-20.629, -6.518, 10.525], [-8.447, -2.298, 10.525], [-13.32, -2.298, 10.525], [-1.138, 1.922, 10.525], [-6.011, 1.922, 10.525], [-19.15, -6.737, 11.128], [-21.586, -10.957, 11.128], [-11.841, -2.517, 11.128], [-14.277, -6.737, 11.128], [-4.532, 1.703, 11.128], [-6.968, -2.517, 11.128], [-16.706, -5.953, 11.708], [-19.142, -10.173, 11.708], [-9.397, -1.733, 11.708], [-11.833, -5.953, 11.708], [-2.087, 2.487, 11.708], [-4.524, -1.733, 11.708], [-18.186, -6.179, 12.306], [-20.622, -10.398, 12.306], [-10.876, -1.959, 12.306], [-13.313, -6.179, 12.306], [-3.567, 2.261, 12.306], [-6.004, -1.959, 12.306], [-16.247, -9.0, 12.943], [-21.119, -9.0, 12.944], [-8.939, -4.779, 12.939], [-13.812, -4.78, 12.94], [-1.629, -0.561, 12.943], [-6.502, -0.56, 12.941], [-18.171, -7.298, 13.482], [-20.607, -11.518, 13.482], [-10.861, -3.077, 13.484], [-13.298, -7.297, 13.483], [-3.552, 1.142, 13.483], [-5.988, -3.078, 13.483], [-17.23, -8.449, 14.101], [-22.102, -8.449, 14.102], [-9.921, -4.23, 14.099], [-14.794, -4.23, 14.099], [-2.612, -0.01, 14.102], [-7.484, -0.01, 14.101], [-18.079, -9.695, 14.674], [-22.95, -9.695, 14.675], [-10.77, -5.476, 14.669], [-15.644, -5.475, 14.671], [-3.459, -1.256, 14.676], [-8.332, -1.257, 14.672], [-16.44, -7.835, 15.371], [-21.313, -7.834, 15.372], [-9.126, -3.62, 15.368], [-14.0, -3.619, 15.368], [-1.82, 0.604, 15.371], [-6.69, 0.601, 15.369], [-15.906, -6.43, 15.932], [-20.778, -6.429, 15.935], [-8.593, -2.215, 15.931], [-13.468, -2.212, 15.929], [-1.285, 2.009, 15.934], [-6.156, 2.005, 15.934], [-19.504, -6.766, 16.892], [-21.938, -10.99, 16.891], [-12.193, -2.547, 16.885], [-14.631, -6.765, 16.889], [-4.882, 1.666, 16.891], [-7.319, -2.551, 16.889], [-16.948, -5.672, 16.922], [-19.384, -9.89, 16.925], [-9.638, -1.462, 16.921], [-12.076, -5.678, 16.919], [-2.328, 2.765, 16.925], [-4.764, -1.462, 16.926], [-19.391, -6.84, 18.509], [-21.827, -11.067, 18.508], [-12.082, -2.628, 18.503], [-14.518, -6.84, 18.506], [-4.772, 1.584, 18.508], [-7.209, -2.634, 18.506], [-20.846, -6.618, 19.178], [-1.356, 1.812, 19.175], [-13.538, -2.408, 19.17], [-15.973, -6.618, 19.176], [-6.229, 1.802, 19.176], [-8.666, -2.415, 19.173], [-18.806, -8.266, 18.959], [-23.678, -8.274, 18.958], [-11.49, -4.053, 18.947], [-16.365, -4.046, 18.953], [-4.184, 0.158, 18.957], [-9.056, 0.16, 18.952], [-19.373, -9.71, 18.531], [-2.318, 2.942, 18.531], [-12.061, -5.496, 18.524], [-16.934, -5.489, 18.528], [-4.753, -1.286, 18.532], [-9.626, -1.283, 18.527], [-20.869, -9.903, 19.08], [-3.814, 2.748, 19.082], [-13.557, -5.677, 19.076], [-18.431, -5.676, 19.078], [-6.249, -1.473, 19.084], [-11.122, -1.466, 19.078], [-3.741, -0.392, 22.445], [-3.743, 2.583, 22.449], [-1.307, 1.341, 22.452], [-6.177, -2.133, 22.45], [-6.179, 0.846, 22.444], [-8.616, -3.875, 22.454], [-8.611, -0.888, 22.446], [-11.052, -5.61, 22.452], [-11.052, -2.634, 22.455], [-13.492, -7.355, 22.446], [-13.492, -4.373, 22.45], [-18.365, -4.87, 22.448], [-15.928, -6.11, 22.45], [-20.801, -6.605, 22.453], [-18.365, -7.849, 22.448], [-23.236, -8.34, 22.446], [-20.799, -9.583, 22.451], [-4.526, 1.08, 24.895], [-2.09, -0.163, 24.895], [-2.09, 2.816, 24.896], [-6.961, -0.656, 24.894], [-4.524, -1.897, 24.895], [-9.397, -2.394, 24.896], [-6.961, -3.635, 24.896], [-11.836, -4.137, 24.897], [-11.835, -1.157, 24.898], [-14.273, -5.877, 24.895], [-14.272, -2.897, 24.895], [-16.709, -7.614, 24.894], [-16.709, -4.636, 24.896], [-19.145, -9.351, 24.897], [-19.145, -6.372, 24.897], [-21.582, -11.087, 24.896], [-21.582, -8.11, 24.895], [-5.314, 2.53, 27.31], [-2.878, 1.289, 27.31], [-0.442, 0.048, 27.31], [-7.751, 0.793, 27.31], [-5.314, -0.448, 27.31], [-10.187, -0.945, 27.31], [-7.751, -2.186, 27.31], [-12.624, -2.682, 27.31], [-10.187, -3.924, 27.31], [-15.06, -4.42, 27.31], [-12.624, -5.661, 27.31], [-17.496, -6.158, 27.31], [-15.06, -7.399, 27.31], [-19.933, -7.895, 27.31], [-17.496, -9.136, 27.31], [-22.369, -9.633, 27.31], [-19.933, -10.874, 27.31], [-3.69, -0.283, 29.677], [-3.69, 2.696, 29.677], [-1.254, 1.455, 29.677], [-6.127, -2.02, 29.677], [-6.127, 0.958, 29.677], [-8.563, -3.758, 29.677], [-8.563, -0.779, 29.677], [-10.999, -5.496, 29.677], [-10.999, -2.517, 29.677], [-13.436, -7.233, 29.677], [-13.436, -4.254, 29.677], [-18.309, -4.751, 29.677], [-15.872, -5.992, 29.677], [-20.745, -6.489, 29.677], [-18.309, -7.73, 29.677], [-23.181, -8.226, 29.677], [-20.745, -9.467, 29.677]]}, "structure_relaxed_by_DFT": {"cell_angstrom": [[-2.436, 4.22, 0.0], [-21.928, -12.66, 0.0], [0.0, 0.0, 35.177]], "elements": ["O", "O", "O", "O", "O", "O", "Si", "Si", "Si", "Si", "Si", "Si", "O", "O", "O", "O", "O", "O", "O", "O", "O", "O", "O", "O", "Si", "Si", "Si", "Si", "Si", "Si", "O", "O", "O", "O", "O", "O", "O", "O", "O", "O", "O", "O", "Si", "Si", "Si", "Si", "Si", "Si", "O", "O", "O", "O", "O", "O", "O", "O", "O", "O", "O", "O", "Si", "Si", "Si", "Si", "Si", "Si", "O", "O", "O", "O", "O", "O", "O", "O", "O", "O", "O", "O", "Si", "Si", "Si", "Si", "Si", "Si", "O", "O", "O", "O", "O", "O", "O", "O", "O", "O", "O", "O", "Si", "Si", "Si", "Si", "Si", "Si", "O", "O", "O", "O", "O", "O", "O", "O", "O", "O", "O", "O", "Si", "Si", "Si", "Si", "Si", "Si", "O", "O", "O", "O", "O", "O", "O", "O", "O", "O", "O", "O", "Si", "Si", "Si", "Si", "Si", "Si", "O", "O", "O", "O", "O", "O", "O", "O", "O", "O", "O", "O", "Si", "Si", "Si", "Si", "Si", "Si", "O", "O", "O", "O", "O", "O", "Au", "Au", "Au", "Au", "Au", "Au", "Au", "Au", "Au", "Au", "Au", "Au", "Au", "Au", "Au", "Au", "Au", "Au", "Au", "Au", "Au", "Au", "Au", "Au", "Au", "Au", "Au", "Au", "Au", "Au", "Au", "Au", "Au", "Au", "Au", "Au", "Au", "Au", "Au", "Au", "Au", "Au", "Au", "Au", "Au", "Au", "Au", "Au", "Au", "Au", "Au", "Au", "Au", "Au", "Au", "Au", "Au", "Au", "Au", "Au", "Au", "Au", "Au", "Au", "Au", "Au", "Au", "Au"], "positions_angstrom": [[-17.644, -6.153, 5.584], [-20.081, -10.373, 5.584], [-10.335, -1.933, 5.584], [-12.771, -6.153, 5.584], [-3.026, 2.287, 5.584], [-5.462, -1.933, 5.584], [-15.798, -8.987, 6.124], [-20.67, -8.987, 6.124], [-8.488, -4.767, 6.124], [-13.361, -4.767, 6.124], [-1.179, -0.547, 6.124], [-6.052, -0.547, 6.124], [-19.707, -7.763, 5.731], [-22.144, -11.983, 5.731], [-12.398, -3.543, 5.731], [-14.834, -7.763, 5.731], [-5.089, 0.677, 5.731], [-7.525, -3.543, 5.731], [-17.26, -8.72, 5.5], [-22.133, -8.72, 5.5], [-9.951, -4.5, 5.5], [-14.824, -4.5, 5.5], [-2.642, -0.28, 5.5], [-7.515, -0.28, 5.5], [-18.173, -7.563, 6.151], [-20.609, -11.783, 6.151], [-10.864, -3.343, 6.151], [-13.3, -7.563, 6.151], [-3.554, 0.877, 6.151], [-5.991, -3.343, 6.151], [-15.942, -9.103, 7.738], [-20.815, -9.103, 7.738], [-8.633, -4.883, 7.738], [-13.506, -4.883, 7.738], [-1.324, -0.663, 7.738], [-6.196, -0.663, 7.738], [-18.041, -7.615, 7.778], [-22.914, -7.615, 7.778], [-10.732, -3.395, 7.778], [-15.604, -3.395, 7.778], [-3.422, 0.825, 7.778], [-8.295, 0.825, 7.778], [-17.121, -8.571, 8.711], [-21.994, -8.571, 8.711], [-9.812, -4.351, 8.711], [-14.684, -4.351, 8.711], [-2.503, -0.132, 8.711], [-7.375, -0.132, 8.711], [-18.084, -9.734, 9.27], [-22.957, -9.734, 9.27], [-10.775, -5.514, 9.27], [-15.648, -5.514, 9.27], [-3.466, -1.294, 9.27], [-8.338, -1.294, 9.27], [-16.415, -7.883, 9.984], [-21.288, -7.883, 9.984], [-9.106, -3.663, 9.984], [-13.979, -3.663, 9.984], [-1.797, 0.557, 9.984], [-6.67, 0.557, 9.984], [-15.756, -6.518, 10.525], [-20.629, -6.518, 10.525], [-8.447, -2.298, 10.525], [-13.32, -2.298, 10.525], [-1.138, 1.922, 10.525], [-6.011, 1.922, 10.525], [-19.15, -6.737, 11.128], [-21.586, -10.957, 11.128], [-11.841, -2.517, 11.128], [-14.277, -6.737, 11.128], [-4.532, 1.703, 11.128], [-6.968, -2.517, 11.128], [-16.706, -5.953, 11.708], [-19.142, -10.173, 11.708], [-9.397, -1.733, 11.708], [-11.833, -5.953, 11.708], [-2.087, 2.487, 11.708], [-4.524, -1.733, 11.708], [-18.186, -6.179, 12.306], [-20.622, -10.398, 12.306], [-10.876, -1.959, 12.306], [-13.313, -6.179, 12.306], [-3.567, 2.261, 12.306], [-6.004, -1.959, 12.306], [-16.243, -8.992, 12.928], [-21.116, -8.992, 12.928], [-8.935, -4.772, 12.925], [-13.807, -4.772, 12.926], [-1.624, -0.552, 12.927], [-6.498, -0.552, 12.925], [-18.18, -7.303, 13.474], [-20.616, -11.523, 13.474], [-10.871, -3.082, 13.474], [-13.308, -7.303, 13.474], [-3.56, 1.137, 13.475], [-5.997, -3.082, 13.475], [-17.241, -8.46, 14.087], [-22.113, -8.46, 14.088], [-9.932, -4.241, 14.086], [-14.805, -4.24, 14.086], [-2.622, -0.021, 14.088], [-7.495, -0.021, 14.086], [-18.088, -9.723, 14.618], [-22.959, -9.724, 14.619], [-10.781, -5.504, 14.614], [-15.654, -5.503, 14.615], [-3.468, -1.284, 14.618], [-8.342, -1.284, 14.615], [-16.456, -7.854, 15.359], [-21.327, -7.854, 15.359], [-9.143, -3.637, 15.356], [-14.018, -3.635, 15.357], [-1.833, 0.584, 15.358], [-6.705, 0.583, 15.356], [-15.911, -6.438, 15.899], [-20.782, -6.439, 15.901], [-8.6, -2.222, 15.898], [-13.475, -2.219, 15.898], [-1.289, 1.998, 15.901], [-6.161, 1.997, 15.9], [-19.494, -6.762, 16.833], [-21.928, -10.985, 16.834], [-12.186, -2.538, 16.829], [-14.624, -6.759, 16.831], [-4.872, 1.675, 16.832], [-7.311, -2.542, 16.829], [-16.951, -5.663, 16.868], [-19.385, -9.884, 16.871], [-9.641, -1.45, 16.866], [-12.08, -5.665, 16.865], [-2.328, 2.772, 16.872], [-4.765, -1.451, 16.87], [-19.381, -6.836, 18.458], [-21.816, -11.063, 18.458], [-12.074, -2.616, 18.454], [-14.51, -6.834, 18.456], [-4.762, 1.594, 18.456], [-7.2, -2.623, 18.454], [-20.845, -6.629, 19.102], [-1.352, 1.804, 19.103], [-13.539, -2.408, 19.098], [-15.975, -6.626, 19.1], [-6.226, 1.801, 19.1], [-8.664, -2.415, 19.097], [-18.783, -8.263, 18.885], [-23.654, -8.269, 18.885], [-11.473, -4.042, 18.876], [-16.347, -4.04, 18.88], [-4.161, 0.168, 18.881], [-9.034, 0.172, 18.876], [-19.365, -9.706, 18.483], [-2.309, 2.948, 18.484], [-12.058, -5.485, 18.478], [-16.93, -5.482, 18.48], [-4.746, -1.275, 18.483], [-9.62, -1.272, 18.479], [-20.866, -9.887, 19.013], [-3.811, 2.768, 19.013], [-13.56, -5.659, 19.008], [-18.432, -5.66, 19.01], [-6.248, -1.451, 19.012], [-11.122, -1.444, 19.009], [-3.774, -0.395, 22.203], [-3.776, 2.582, 22.209], [-1.339, 1.335, 22.207], [-6.211, -2.14, 22.21], [-6.213, 0.838, 22.202], [-8.645, -3.881, 22.199], [-8.644, -0.893, 22.206], [-11.076, -5.614, 22.209], [-11.079, -2.642, 22.208], [-13.512, -7.36, 22.205], [-13.513, -4.378, 22.198], [-18.386, -4.871, 22.201], [-15.948, -6.113, 22.211], [-20.826, -6.609, 22.211], [-18.386, -7.852, 22.201], [-23.263, -8.342, 22.2], [-20.827, -9.582, 22.206], [-4.54, 1.08, 24.592], [-2.103, -0.161, 24.594], [-2.102, 2.818, 24.592], [-6.974, -0.657, 24.595], [-4.538, -1.898, 24.592], [-9.41, -2.397, 24.592], [-6.976, -3.638, 24.594], [-11.848, -4.137, 24.594], [-11.846, -1.156, 24.594], [-14.282, -5.875, 24.593], [-14.282, -2.897, 24.592], [-16.72, -7.614, 24.592], [-16.72, -4.635, 24.594], [-19.156, -9.349, 24.593], [-19.155, -6.37, 24.592], [-21.593, -11.085, 24.591], [-21.594, -8.107, 24.593], [-5.299, 2.529, 26.941], [-2.863, 1.288, 26.941], [-0.426, 0.047, 26.941], [-7.735, 0.791, 26.941], [-5.299, -0.45, 26.941], [-10.172, -0.946, 26.941], [-7.735, -2.188, 26.941], [-12.608, -2.684, 26.941], [-10.172, -3.925, 26.941], [-15.044, -4.422, 26.941], [-12.608, -5.663, 26.941], [-17.481, -6.159, 26.941], [-15.044, -7.4, 26.941], [-19.917, -7.897, 26.941], [-17.481, -9.138, 26.941], [-22.354, -9.634, 26.941], [-19.917, -10.876, 26.941], [-3.675, -0.284, 29.308], [-3.675, 2.694, 29.308], [-1.238, 1.453, 29.308], [-6.111, -2.022, 29.308], [-6.111, 0.957, 29.308], [-8.548, -3.76, 29.308], [-8.548, -0.781, 29.308], [-10.984, -5.497, 29.308], [-10.984, -2.518, 29.308], [-13.42, -7.235, 29.308], [-13.42, -4.256, 29.308], [-18.293, -4.752, 29.308], [-15.857, -5.994, 29.308], [-20.73, -6.49, 29.308], [-18.293, -7.731, 29.308], [-23.166, -8.228, 29.308], [-20.73, -9.469, 29.308]]}, "run_times": ["search of a film's placings with PET-MAD (230 atoms): 123 s on 16 vCPUs (AMD EPYC).", "r²SCAN+rVV10 relaxation of a slab, 5 runs (68 to 230 atoms): 146 to 2,190 s each on 16 vCPUs (AMD EPYC, Intel Xeon).", "r²SCAN+rVV10 relaxation of a joined cell (230 atoms): 663 s on 32 vCPUs (AMD EPYC).", "r²SCAN+rVV10 relaxation of a bare slab, 2 runs (162 atoms): 140 to 192 s each on 16 vCPUs (AMD EPYC).", "r²SCAN+rVV10 relaxation of a bare film in the DFT code, 2 runs (68 atoms): 246 to 497 s each on 16 vCPUs (AMD EPYC, Intel Xeon).", "r²SCAN+rVV10 single point of a crystal (9 atoms): 11 s on 16 vCPUs (Intel Xeon).", "HSE06 single point of a crystal (9 atoms): 10 s on 16 vCPUs (AMD EPYC).", "r²SCAN+rVV10 single point of a joined cell (230 atoms): 286 s on 32 vCPUs (Intel Xeon)."]}